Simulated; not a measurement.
{"material": "amorphous Ga₉₁In₉ oxide", "family": "amorphous oxide semiconductors", "design": {"base": "Ga", "second": "In", "second_percent": 9, "third": null, "third_percent": 0, "fourth": null, "fourth_percent": 0}, "nominal_atomic_percent": {"Ga": 36.4, "In": 3.6, "O": 60.0}, "method": "One cell of this glass, which learned potentials quenched from the melt and DFT then relaxed. One cell's values scatter about the glass's. Springs kept the hot anions from pairing. So fast a quench leaves more disorder than a real glass has, and the composition may really crystallise or unmix. VASP then calculated the cells in r²SCAN+rVV10 at one k-point, without spin. A cell counts as relaxed if no force is over 0.15 eV/Å. A learned potential proposes how the ions follow a strain or a field, and directions in which it slides are pinned. That can leave one cell's modulus a fifth too high. The moduli are Voigt's averages, an upper bound. Neighbours are counted within 1.32 times the cation's usual distance to its three nearest anions, and their means are over the cations. The mean bond length averages each kind of bond's median. The formation energy is from the elements' crystals and molecules, whose runs had their own cutoff and k-meshes, with no correction. The electrons' responses are plain r²SCAN's. The spectrum is of independent electrons on a finer mesh, with the empty bands raised by HSE06's shift. Tauc's line is fitted where α is 30,000 to 200,000 per cm, and no gap is given where it ends well below the cells' lowest transitions. The index is at 633 nm, from ε∞ in a finite field, with that spectrum's dispersion.", "check_against_measurements": {"summary": "Against measurements on dense films and bulk glasses of oxides and oxynitrides, this method's mean error, and its root-mean-square error in a change, were: density 1% low and 5% (45 cases); Young's modulus 18% low and 21% (29 cases); index 1% high and 3% (34 cases); dielectric constant κ 3% low and 37% (76 cases); Tauc gap 13% low and 23% (31 cases, and 1 with no value). Over amorphous materials of all sorts, they were 1% high and 2% for 50 bond lengths, and 1% high and 13% for 53 coordination numbers. No formation energy or thermal conductivity was compared.", "properties": {"density": {"bar": "met", "least_change_taken_as_resolved": "12%"}, "Young's modulus": {"bar": "missed, with an error in a change of 21% (23% among films), against a bar of 11% and 64% for predicting no change", "least_change_taken_as_resolved": "26%"}, "refractive index": {"bar": "missed, with an error in a change of 4.1% among films, against a bar of 3.5% and 19% for predicting no change", "least_change_taken_as_resolved": "7%"}, "dielectric constant κ": {"bar": "missed, with an error in a change of 37% (45% among films), against a bar of 15% and 90% for predicting no change", "least_change_taken_as_resolved": "57%"}, "mean bond length": {"bar": "missed, with an error in a change of 2.7% among films, against a bar of 2% and 22% for predicting no change", "least_change_taken_as_resolved": "4%"}, "mean coordination number": {"bar": "missed, with an error in a change of 13% (15% among films), against a bar of 10% and 69% for predicting no change", "least_change_taken_as_resolved": "17%"}}}, "atoms_in_the_cell": {"Ga": 37, "In": 3, "O": 60}, "density_g_per_cm3": 5.329, "youngs_modulus_gpa": 113.635, "mean_coordination": 4.65, "mean_bond_length_angstrom": 1.913, "formation_energy_ev_per_atom": -1.97, "static_dielectric_constant": 10.639, "refractive_index": 1.906, "bulk_modulus_gpa": 95.211, "shear_modulus_gpa": 43.67, "electronic_dielectric_constant": 3.517, "hse06_gap_between_levels_at_gamma_ev": 3.217, "failures": [], "structure_from_the_learned_potential": {"cubic_cell_side_angstrom": 10.697, "positions_angstrom": {"Ga": [[2.897, 8.03, 6.724], [6.122, 5.857, 0.682], [6.583, 8.562, 2.883], [0.396, 1.352, 3.993], [2.141, 3.989, 4.491], [9.568, 9.9, 9.307], [2.647, 3.551, 7.374], [2.193, 9.687, 1.753], [10.049, 4.441, 9.126], [2.353, 0.207, 6.8], [9.559, 3.972, 4.957], [0.161, 9.052, 5.201], [9.743, 7.211, 9.97], [3.631, 9.333, 4.222], [8.557, 7.379, 5.565], [7.172, 6.108, 8.136], [10.553, 6.515, 2.326], [8.604, 2.009, 9.324], [5.815, 8.69, 7.016], [0.143, 1.035, 0.773], [1.129, 4.094, 1.674], [6.68, 2.57, 3.637], [8.542, 3.739, 1.615], [0.71, 5.965, 6.652], [2.098, 5.516, 9.406], [6.561, 8.476, 10.249], [2.092, 8.693, 9.528], [2.931, 1.012, 10.311], [7.347, 5.437, 3.766], [5.144, 4.263, 5.905], [10.682, 1.656, 7.141], [3.273, 1.738, 3.08], [9.772, 9.171, 2.432], [7.531, 0.44, 1.175], [5.229, 1.117, 5.652], [5.745, 0.225, 8.979], [3.052, 6.81, 1.477]], "In": [[8.165, 0.246, 6.133], [3.996, 3.766, 0.888], [5.409, 3.284, 8.741]], "O": [[2.058, 8.621, 5.175], [9.257, 0.477, 8.001], [0.293, 5.777, 10.051], [8.011, 9.789, 2.343], [8.514, 5.441, 5.348], [6.189, 4.752, 7.367], [9.621, 2.944, 8.069], [0.401, 9.947, 1.302], [0.232, 8.672, 9.366], [4.917, 1.892, 3.875], [0.587, 10.664, 6.335], [8.903, 9.228, 5.467], [1.595, 5.948, 2.195], [2.705, 7.108, 10.325], [1.966, 2.125, 4.578], [7.406, 5.211, 1.871], [4.467, 5.688, 1.559], [7.248, 7.517, 6.946], [10.49, 10.382, 3.801], [0.571, 4.816, 5.057], [2.7, 9.456, 7.954], [4.255, 1.334, 9.102], [1.84, 1.912, 7.41], [2.875, 9.877, 0.049], [2.074, 6.742, 7.686], [6.23, 7.774, 1.251], [10.132, 4.699, 2.14], [6.88, 1.763, 8.852], [3.755, 0.008, 5.679], [5.403, 9.559, 3.797], [9.987, 2.186, 5.404], [8.903, 5.879, 8.718], [0.96, 4.517, 7.842], [3.067, 8.29, 2.515], [6.39, 10.385, 0.007], [9.118, 3.384, 10.546], [5.459, 9.054, 8.817], [6.212, 10.543, 6.912], [7.347, 2.113, 1.88], [9.126, 0.615, 10.657], [8.355, 3.579, 3.59], [6.364, 6.629, 9.702], [3.24, 4.583, 5.836], [7.027, 1.638, 5.208], [4.54, 7.907, 6.015], [2.645, 0.013, 3.177], [2.705, 3.665, 2.766], [4.702, 2.62, 6.715], [10.294, 7.816, 3.616], [10.358, 7.389, 6.287], [3.538, 4.385, 8.719], [9.665, 7.571, 1.121], [2.074, 4.079, 0.105], [1.143, 1.28, 10.004], [0.303, 2.164, 2.209], [3.606, 1.749, 1.194], [5.802, 4.03, 10.642], [8.363, 8.567, 9.611], [7.37, 7.276, 3.987], [5.921, 4.342, 4.26]]}}, "structure_relaxed_by_dft": {"cubic_cell_side_angstrom": 10.657, "positions_angstrom": {"Ga": [[2.886, 7.992, 6.696], [6.105, 5.829, 0.677], [6.546, 8.551, 2.874], [0.423, 1.331, 3.994], [2.132, 4.025, 4.452], [9.53, 9.849, 9.271], [2.689, 3.53, 7.314], [2.207, 9.649, 1.747], [10.035, 4.416, 9.101], [2.358, 0.218, 6.797], [9.501, 3.942, 4.977], [0.143, 9.021, 5.206], [9.707, 7.171, 9.951], [3.625, 9.275, 4.231], [8.529, 7.364, 5.539], [7.155, 6.087, 8.094], [10.516, 6.468, 2.357], [8.575, 1.991, 9.267], [5.792, 8.676, 6.938], [0.134, 1.017, 0.77], [1.135, 4.051, 1.655], [6.646, 2.581, 3.613], [8.515, 3.715, 1.602], [0.705, 5.944, 6.645], [2.115, 5.475, 9.383], [6.504, 8.444, 10.198], [2.097, 8.62, 9.488], [2.899, 1.0, 10.237], [7.331, 5.426, 3.744], [5.114, 4.297, 5.858], [10.655, 1.654, 7.135], [3.249, 1.724, 3.08], [9.728, 9.118, 2.428], [7.484, 0.437, 1.156], [5.208, 1.127, 5.623], [5.71, 0.221, 8.909], [3.067, 6.76, 1.513]], "In": [[8.169, 0.322, 6.069], [4.019, 3.702, 0.888], [5.403, 3.28, 8.693]], "O": [[2.025, 8.563, 5.154], [9.225, 0.484, 7.98], [0.313, 5.742, 10.054], [7.971, 9.762, 2.338], [8.465, 5.423, 5.355], [6.19, 4.724, 7.314], [9.568, 2.96, 8.0], [0.405, 9.887, 1.294], [0.235, 8.617, 9.332], [4.903, 1.879, 3.842], [0.594, 10.625, 6.316], [8.854, 9.22, 5.483], [1.608, 5.9, 2.246], [2.722, 7.058, 10.324], [1.966, 2.152, 4.604], [7.417, 5.217, 1.846], [4.47, 5.619, 1.58], [7.211, 7.495, 6.908], [10.425, 10.337, 3.787], [0.545, 4.804, 5.044], [2.708, 9.418, 7.929], [4.22, 1.34, 9.023], [1.842, 1.912, 7.413], [2.876, 9.829, 0.036], [2.062, 6.737, 7.707], [6.166, 7.748, 1.249], [10.101, 4.66, 2.128], [6.85, 1.759, 8.784], [3.738, 0.012, 5.655], [5.392, 9.586, 3.785], [9.927, 2.145, 5.392], [8.88, 5.851, 8.699], [0.982, 4.49, 7.826], [3.094, 8.259, 2.532], [6.331, 10.352, 10.646], [9.112, 3.349, 10.502], [5.408, 9.006, 8.744], [6.205, 10.525, 6.859], [7.308, 2.116, 1.859], [9.073, 0.602, 10.627], [8.323, 3.574, 3.58], [6.311, 6.594, 9.649], [3.218, 4.656, 5.797], [6.999, 1.725, 5.227], [4.51, 7.9, 5.909], [2.582, 0.013, 3.202], [2.722, 3.632, 2.746], [4.62, 2.649, 6.662], [10.21, 7.758, 3.652], [10.311, 7.373, 6.309], [3.563, 4.39, 8.671], [9.635, 7.535, 1.144], [2.098, 4.025, 0.093], [1.1, 1.263, 9.929], [0.326, 2.151, 2.206], [3.583, 1.692, 1.182], [5.821, 3.991, 10.6], [8.316, 8.526, 9.593], [7.329, 7.265, 3.974], [5.873, 4.353, 4.203]]}}, "run_times": ["melt and quench on the learned potential PET-MAD-S 1.6 (with VASP's single points, to correct its pressure), 6 runs (100 atoms): 2,172 to 3,222 s each on 16 vCPUs (AMD EPYC, Intel Xeon).", "r²SCAN+rVV10 relaxation in VASP, 6 runs (100 atoms): 636 to 1,522 s each on 16 vCPUs (AMD EPYC, Intel Xeon).", "r²SCAN response to a field in VASP, 4 runs (100 atoms): 1,965 to 2,255 s each on 16 vCPUs (AMD EPYC, Intel Xeon).", "r²SCAN+rVV10 force constants in VASP, 4 runs (100 atoms): 1,498 to 2,536 s each on 16 vCPUs (AMD EPYC).", "r²SCAN+rVV10 elastic constants in VASP, 6 runs (100 atoms): 1,906 to 3,358 s each on 16 vCPUs (AMD EPYC, Intel Xeon).", "HSE06 levels in VASP, 4 runs (100 atoms): 310 to 449 s each on 16 vCPUs (AMD EPYC, Intel Xeon).", "r²SCAN optical spectrum in VASP, 4 runs (100 atoms): 1,404 to 2,207 s each on 16 vCPUs (AMD EPYC, Intel Xeon)."]}